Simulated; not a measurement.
{"formula": "Cs2SnAs2", "space_group": "Ibam", "property": "band gap under pressure", "method": {"name": "r²SCAN+rVV10, from cells of slightly less and more volume with the shape and atoms relaxed, at 0 K", "program": "dft", "known_error": "In our tests of r²SCAN on nine mostly stiff crystals without moments, the gap's dE/d ln V was on average 1.0 eV from the measured one and its dE/dP 7 meV per GPa, though a soft crystal's error per GPa can be many times that."}, "notes": ["The slopes leave out spin–orbit coupling, which can change them.", "The remaining notes are on the crystal's structure and ground state.", "The gap in r²SCAN+rVV10 is typically 20 to 30% too narrow, by our tests."], "caution": "Some of these results are doubtful; see the notes after them.", "structure": {"cell": {"a": 7.707, "b": 14.698, "c": 6.932}, "sites": [["Cs", "8j", 0.1598, 0.3531, 0], ["Sn", "4a", 0, 0, 0.25], ["As", "8j", 0.1758, 0.099, 0]], "relaxed_in": "r²SCAN+rVV10", "starting_structure": "a measured one from the Crystallography Open Database"}, "values": {"gap_slope_with_pressure_meV_per_GPa": null, "gap_slope_with_log_volume_eV": null, "least_direct_gap_slope_with_log_volume_eV": -3.98, "hydrostatic_bulk_modulus_GPa": 19.4}, "ground_state": {"method": "r²SCAN+rVV10", "program": "dft", "energy_above_hull_meV_per_atom": 0, "band_gap_eV": 1.31, "band_gap_with_spin_orbit_eV": 1.32, "magnetic_order": "none"}, "notes_on_the_results": {"notes": ["With 2% less and more volume (steps of 0.02 in ln V), and the shape and atoms relaxed, the pressure changes by +0.41 and −0.36 GPa, which is a bulk modulus of 19.4 GPa. Each 1% of volume changes a by 0.40%, b by 0.36% and c by 0.24%.", "The r²SCAN+rVV10 gap changes by +26 meV when squeezed and by −60 meV when stretched. Those make no single slope, as the bottom of the conduction bands moves to another k-point when squeezed. The squeezed side alone gives a dE/d ln V of −1.32 eV and the stretched side −2.98, and neither counts as a result.", "The least direct gap changes by +81 meV when squeezed and by −78 meV when stretched, so its dE/d ln V is −3.98 eV and its dE/dP is 205.3 meV per GPa.", "In this method a strain lowers the structure's energy, so it is mechanically unstable, and these results are for it with its symmetry kept."]}, "run_times": {"this_property": ["r²SCAN+rVV10 relaxation in a fixed cell, 6 runs (10 atoms, 96 k-points): from 9 s (1 step) to 27 s (4 steps) on 16 vCPUs (AMD EPYC), summing to 98 s.", "r²SCAN+rVV10 single point with band energies, 3 runs (10 atoms, 32 k-points): from 14 s (bands at 26 k-points) to 16 s (bands at 25 k-points) on 4 vCPUs (AMD EPYC), summing to 44 s.", "Together these used 29 vCPU-minutes."]}}